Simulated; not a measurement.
{"formula": "Fr2LiBr3", "space_group": "Cmcm", "property": "spin–orbit splittings at the band edges", "method": {"name": "r²SCAN with spin–orbit coupling", "program": "dft", "known_error": "In our tests on 11 semiconductors with no atom heavier than tellurium, r²SCAN's split-off energies were typically 5% under the measured ones (in Carrier and Wei, arXiv:cond-mat/0403409), while its gaps are usually too narrow, and its spin splittings have had only one test against measurement (Sakano et al., arXiv:1205.3005)."}, "notes": ["The bands, and so the gap, were made self-consistent with spin–orbit coupling, with no atom moved.", "The crystal has an inversion, which with time reversal keeps every level twofold, so no band's spins are split.", "The remaining notes are on the crystal's structure and ground state.", "Nearly all the compounds of Fr from which the hull is built are copies of like elements' compounds, so a missing competing phase is likelier than usual.", "The gap of a halide in r²SCAN+rVV10 is typically 25 to 35% too narrow, by our tests.", "With spin–orbit coupling a gap in r²SCAN+rVV10 is usually too narrow, so it needn't be nearer the real one than the gap without."], "values": {"r²SCAN_gap_without_the_coupling_eV": 4.79, "r²SCAN_gap_with_the_coupling_eV": 4.6, "valence_top_at": "Γ", "conduction_bottom_at": "Γ", "valence_spin_splitting_meV": 0, "valence_spin_splitting_coefficient_α_eV_Å": 0, "conduction_spin_splitting_meV": 0, "conduction_spin_splitting_coefficient_α_eV_Å": 0}, "structure": {"cell": {"a": 4.444, "b": 24.578, "c": 8.12}, "sites": [["Fr", "4c", 0, 0.0034, 0.25], ["Fr", "4c", 0, 0.822, 0.25], ["Li", "4c", 0, 0.6481, 0.25], ["Br", "4c", 0, 0.202, 0.25], ["Br", "8f", 0, 0.4116, 0.0024]], "relaxed_in": "r²SCAN+rVV10", "starting_structure": "a guess, made by putting other elements into another crystal's structure, with its cell estimated from like compounds, by learned potentials and a fit to DFT's volumes"}, "ground_state": {"method": "r²SCAN+rVV10", "program": "dft", "energy_above_hull_meV_per_atom": 10, "magnetic_order": "none"}, "notes_on_the_results": {"notes": ["Without the coupling, neither edge is a threefold level that lies clear of the other bands, so no split-off energy is given."]}, "run_times": {"this_property": ["r²SCAN single point, 2 runs (12 atoms): 16 s (20 k-points) and 44 s (135 k-points) on 4 vCPUs (Intel Xeon).", "r²SCAN single point with band energies (12 atoms, 20 k-points, bands at 46 k-points): 12 s on 16 vCPUs (Intel Xeon).", "r²SCAN single point with band energies (12 atoms, 20 k-points, bands at 8 k-points): 24 s on 4 vCPUs (Intel Xeon).", "r²SCAN+SOC single point with band energies (12 atoms, 20 k-points, with a search for the band edges over many further k-points): 3.7 min on 16 vCPUs (Intel Xeon).", "Together these used 68 vCPU-minutes."]}}